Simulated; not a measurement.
{"material": "amorphous Ta₀.₇Y₀.₃O₂.₂ on 4H-SiC", "family": "amorphous insulators on GaN and silicon carbide", "design": {"channel": "4H-SiC", "host": "Ta", "guest": "Y", "share": 0.3, "nitrogen": 0}, "what": "one cell of amorphous Ta₀.₇Y₀.₃O₂.₂", "formula": "Ta21Y9O66", "method": "Quenched from the melt with the learned potential PET-MAD, which also gave the vibrations, and relaxed with its cell in r²SCAN (our DFT code). The gap with vibrations is from one snapshot, so its difference from the gap at rest is noisy. A gap is at Γ. It passes over one filled level for every 20 anions, and up to as many empty ones that are spread over fewer than ten atoms. The optical permittivity is from r²SCAN in VASP.", "check_against_measurements": {"summary": "Barriers for holes were compared with 18 photoemission values from three groups, mostly of simple oxides on GaN. A change of insulator within one group's values was 0.63 eV off, against 1.03 eV for predicting no change, but among the metal oxides alone it was hardly better than predicting no change. Barriers for electrons failed the same check (1.6 eV off, no better than no change), and oxynitrides, the interface's own dipole and the other properties are unchecked.", "properties": {"barrier for holes": {"bar": "missed, with an error in a change of 0.63 eV, where 0.5 was allowed and predicting no change gives 1.03", "least_change_taken_as_resolved": "0.65 eV"}}, "failed": {"barrier for electrons": "an error in a change of 1.63 eV, against a bar of 0.50 and 1.60 for predicting no change"}}, "known_limit": "Against 12 measured cases on GaN and SiC, ten of this method's conduction edges were within about 0.8 eV, as often high as low. MgO's was about 3 eV too low, and that of an oxide of Al and Ti 1.5 eV too high. So a change in the barrier for electrons between insulators was no better than predicting none.", "caveats": ["By our own rule, a cell is partly crystallised if its cations' strongest Bragg peak is over half a perfect crystal's. Glassy ones have 0.15 to 0.4 of it, and some lie between.", "The hybrid's gaps of these glasses can miss those of real films by about 2 eV either way. Silica's is 9.9 eV against a measured 8.9 (Afanas'ev and Stesmans, 2000), and MgO's barriers on GaN are 2.3 eV for holes and 0.1 for electrons, against a measured 1.2 and 2.8 (Supardan and colleagues, 2019)."], "quench_ps": 14.4, "partly_crystallised": false, "density_g_cm3": 6.273, "optical_permittivity_zz": 3.612, "gap_ev": {"r2scan": 4.219, "hse06": 5.286, "dielectric_dependent_pbe0": 6.307, "dielectric_dependent_pbe0_with_vibrations": 6.223}, "cations": {"Ta": {"anions_around": 5.429, "median_bond_angstrom": 1.951}, "Y": {"anions_around": 6.778, "median_bond_angstrom": 2.306}}, "largest_force_left_ev_angstrom": 0.033, "structure_from_learned_potential": {"lattice_angstrom": [[11.45, 0.0, 0.0], [0.0, 11.45, 0.0], [0.0, 0.0, 11.45]], "sites_fractional": [["Y", 0.3639, 0.0277, 0.8853], ["Ta", 0.7812, 0.2048, 0.6383], ["O", 0.1338, 0.8088, 0.1088], ["Ta", 0.0974, 0.0992, 0.3485], ["O", 0.0978, 0.4045, 0.849], ["O", 0.6259, 0.6429, 0.6449], ["O", 0.8, 0.5193, 0.5222], ["Ta", 0.652, 0.172, 0.9139], ["O", 0.0746, 0.7566, 0.7955], ["O", 0.2717, 0.8969, 0.5293], ["O", 0.4102, 0.4154, 0.7377], ["O", 0.01, 0.6544, 0.5719], ["Ta", 0.1839, 0.8337, 0.6678], ["O", 0.4377, 0.4988, 0.2636], ["O", 0.3893, 0.9329, 0.2847], ["O", 0.2387, 0.1719, 0.3903], ["O", 0.2771, 0.7065, 0.6766], ["O", 0.5669, 0.28, 0.825], ["O", 0.7938, 0.3551, 0.7041], ["O", 0.8879, 0.3208, 0.1413], ["Ta", 0.1878, 0.4099, 0.9855], ["O", 0.6883, 0.1608, 0.2557], ["Y", 0.4809, 0.4348, 0.9225], ["O", 0.8661, 0.8191, 0.3956], ["Ta", 0.9617, 0.1908, 0.0382], ["O", 0.1501, 0.9674, 0.2638], ["Y", 0.0959, 0.6772, 0.9846], ["O", 0.7248, 0.6573, 0.1417], ["O", 0.0657, 0.4983, 0.0926], ["O", 0.0264, 0.2399, 0.297], ["Ta", 0.0426, 0.286, 0.7367], ["Y", 0.2671, 0.1019, 0.5809], ["Y", 0.9682, 0.8828, 0.1955], ["Ta", 0.7227, 0.2795, 0.159], ["O", 0.073, 0.0485, 0.5035], ["O", 0.1759, 0.2162, 0.7081], ["O", 0.2298, 0.9638, 0.7493], ["Ta", 0.7167, 0.5156, 0.7063], ["O", 0.0188, 0.8713, 0.6156], ["O", 0.276, 0.7271, 0.3036], ["O", 0.3456, 0.5223, 0.4748], ["Ta", 0.9173, 0.7537, 0.7193], ["Ta", 0.6561, 0.4045, 0.4388], ["Y", 0.3481, 0.3488, 0.3767], ["O", 0.9436, 0.1812, 0.6498], ["O", 0.3253, 0.3279, 0.9794], ["O", 0.6079, 0.2975, 0.0421], ["Ta", 0.4716, 0.2753, 0.672], ["O", 0.9913, 0.4887, 0.3541], ["O", 0.5211, 0.5711, 0.0576], ["O", 0.7689, 0.2869, 0.4738], ["O", 0.5238, 0.7098, 0.268], ["O", 0.2473, 0.5587, 0.9708], ["Y", 0.622, 0.1034, 0.4304], ["Y", 0.4263, 0.5917, 0.6488], ["O", 0.454, 0.7318, 0.4885], ["O", 0.5934, 0.9053, 0.4337], ["O", 0.6253, 0.7706, 0.9584], ["O", 0.7869, 0.17, 0.0246], ["O", 0.7449, 0.1271, 0.7844], ["O", 0.4386, 0.0524, 0.4923], ["Ta", 0.0503, 0.3938, 0.2257], ["O", 0.593, 0.4235, 0.5937], ["Ta", 0.3918, 0.6327, 0.3565], ["Ta", 0.4229, 0.8993, 0.4378], ["O", 0.6296, 0.5662, 0.3914], ["O", 0.861, 0.5973, 0.7367], ["O", 0.9953, 0.0479, 0.092], ["O", 0.3976, 0.1435, 0.7336], ["O", 0.8103, 0.8235, 0.6109], ["O", 0.8469, 0.7983, 0.8605], ["O", 0.984, 0.2034, 0.8786], ["O", 0.5485, 0.0592, 0.9431], ["O", 0.2921, 0.9964, 0.0592], ["O", 0.3697, 0.7685, 0.08], ["Ta", 0.9621, 0.5156, 0.5154], ["Ta", 0.5959, 0.5772, 0.2028], ["Ta", 0.2759, 0.8783, 0.1643], ["O", 0.2026, 0.4009, 0.2637], ["O", 0.6088, 0.1891, 0.6052], ["O", 0.0998, 0.2809, 0.0781], ["O", 0.4188, 0.8534, 0.8586], ["O", 0.5403, 0.3018, 0.3903], ["O", 0.3627, 0.2775, 0.5513], ["O", 0.0293, 0.4015, 0.6096], ["Ta", 0.468, 0.7319, 0.9494], ["Ta", 0.9123, 0.9424, 0.4929], ["O", 0.937, 0.0161, 0.3401], ["Ta", 0.7821, 0.7703, 0.022], ["O", 0.6858, 0.4199, 0.2433], ["Y", 0.682, 0.7382, 0.4797], ["O", 0.7908, 0.0514, 0.5304], ["O", 0.9323, 0.7177, 0.0687], ["O", 0.4449, 0.6144, 0.8414], ["O", 0.7946, 0.9022, 0.1047], ["O", 0.6571, 0.4994, 0.8489]]}, "structure_after_r2scan": {"lattice_angstrom": [[11.66, -0.037, 0.042], [-0.037, 11.377, 0.359], [0.042, 0.359, 11.299]], "sites_fractional": [["Y", 0.3757, 0.9956, 0.8903], ["Ta", 0.7797, 0.1964, 0.6505], ["O", 0.1307, 0.8281, 0.0934], ["Ta", 0.104, 0.0975, 0.3471], ["O", 0.1088, 0.4018, 0.8308], ["O", 0.6258, 0.6378, 0.6398], ["O", 0.7958, 0.5165, 0.5166], ["Ta", 0.6494, 0.1621, 0.9315], ["O", 0.0784, 0.7407, 0.7832], ["O", 0.2711, 0.8983, 0.5216], ["O", 0.4138, 0.4068, 0.7437], ["O", 0.004, 0.6511, 0.5652], ["Ta", 0.1872, 0.8233, 0.663], ["O", 0.4357, 0.4994, 0.2646], ["O", 0.3861, 0.9299, 0.2787], ["O", 0.2422, 0.1706, 0.3885], ["O", 0.2786, 0.6966, 0.6697], ["O", 0.5636, 0.268, 0.8358], ["O", 0.7873, 0.3469, 0.7082], ["O", 0.8858, 0.3325, 0.1455], ["Ta", 0.1818, 0.4363, 0.9729], ["O", 0.6962, 0.1626, 0.2685], ["Y", 0.4888, 0.4289, 0.9285], ["O", 0.86, 0.8264, 0.398], ["Ta", 0.9605, 0.2057, 0.0451], ["O", 0.1538, 0.9621, 0.2683], ["Y", 0.0709, 0.6953, 0.9834], ["O", 0.7202, 0.6654, 0.1521], ["O", 0.0657, 0.5126, 0.0854], ["O", 0.0339, 0.2423, 0.2941], ["Ta", 0.0458, 0.28, 0.7338], ["Y", 0.2716, 0.0966, 0.5852], ["Y", 0.9666, 0.8893, 0.1998], ["Ta", 0.725, 0.2846, 0.1649], ["O", 0.0729, 0.0518, 0.506], ["O", 0.1715, 0.2017, 0.706], ["O", 0.2375, 0.9422, 0.752], ["Ta", 0.7144, 0.5069, 0.705], ["O", 0.0212, 0.8635, 0.6085], ["O", 0.2674, 0.7191, 0.2772], ["O", 0.3423, 0.5187, 0.473], ["Ta", 0.9243, 0.7375, 0.7126], ["Ta", 0.6531, 0.4036, 0.4406], ["Y", 0.3483, 0.3476, 0.3773], ["O", 0.9387, 0.175, 0.6598], ["O", 0.3215, 0.3688, 0.9985], ["O", 0.6052, 0.2912, 0.0521], ["Ta", 0.472, 0.267, 0.681], ["O", 0.9841, 0.495, 0.3452], ["O", 0.5246, 0.5745, 0.0548], ["O", 0.7624, 0.2846, 0.4812], ["O", 0.5126, 0.7122, 0.2576], ["O", 0.2209, 0.5912, 0.9415], ["Y", 0.6218, 0.1043, 0.4429], ["Y", 0.4267, 0.5854, 0.6461], ["O", 0.4405, 0.7299, 0.479], ["O", 0.5913, 0.9042, 0.4353], ["O", 0.6395, 0.7664, 0.9509], ["O", 0.7885, 0.18, 0.0343], ["O", 0.7415, 0.1173, 0.8023], ["O", 0.44, 0.0522, 0.4914], ["Ta", 0.0529, 0.4015, 0.2247], ["O", 0.5912, 0.418, 0.5982], ["Ta", 0.3827, 0.6342, 0.3476], ["Ta", 0.4225, 0.9016, 0.4347], ["O", 0.6241, 0.5699, 0.3921], ["O", 0.8592, 0.5834, 0.7308], ["O", 0.001, 0.0632, 0.1053], ["O", 0.395, 0.1325, 0.7455], ["O", 0.8136, 0.819, 0.6177], ["O", 0.8768, 0.7668, 0.874], ["O", 0.98, 0.2112, 0.883], ["O", 0.5485, 0.0459, 0.9658], ["O", 0.2855, 0.0184, 0.058], ["O", 0.3754, 0.8049, 0.044], ["Ta", 0.9551, 0.5145, 0.5072], ["Ta", 0.5909, 0.5804, 0.2053], ["Ta", 0.2705, 0.886, 0.1549], ["O", 0.1989, 0.4138, 0.2717], ["O", 0.6071, 0.1807, 0.6197], ["O", 0.0948, 0.3009, 0.0735], ["O", 0.459, 0.848, 0.8192], ["O", 0.5395, 0.3002, 0.3975], ["O", 0.3661, 0.2723, 0.5573], ["O", 0.0237, 0.3941, 0.5978], ["Ta", 0.4825, 0.7319, 0.9356], ["Ta", 0.9119, 0.9461, 0.4963], ["O", 0.9421, 0.0219, 0.3414], ["Ta", 0.7888, 0.7723, 0.0273], ["O", 0.6802, 0.4228, 0.2462], ["Y", 0.6867, 0.7403, 0.4762], ["O", 0.7916, 0.0498, 0.5388], ["O", 0.9282, 0.7233, 0.1046], ["O", 0.45, 0.6093, 0.8397], ["O", 0.8019, 0.9129, 0.0892], ["O", 0.6613, 0.4909, 0.853]]}, "run_times": ["r²SCAN and HSE06 on the channel's crystal in our DFT code (8 atoms): 8 s on 16 vCPUs (Intel Xeon).", "melt, quench and vibrations of the glass with PET-MAD, 6 runs (96 atoms): 1,650 to 1,811 s each on 4 vCPUs (AMD EPYC).", "r²SCAN relaxation of the glass in our DFT code, 6 runs (96 atoms): 253 to 549 s each on 16 vCPUs (AMD EPYC, Intel Xeon).", "levels of the glass in our DFT code, once with HSE06 and twice with dielectric-dependent PBE0, 6 runs (96 atoms): 205 to 773 s each on 16 vCPUs (AMD EPYC, Intel Xeon).", "melt and quench of the insulator on the channel with PET-MAD, 10 runs (276 atoms): 785 to 1,964 s each on 16 vCPUs (AMD EPYC, Intel Xeon).", "r²SCAN relaxation of the stack in our DFT code, 10 runs (372 atoms): 167 to 410 s each on 16 vCPUs (AMD EPYC, Intel Xeon)."]}